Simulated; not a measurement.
{"material": "amorphous SiO₂/largely crystalline HfO₂ with an oxide layer of 75% Sn and 25% Ag", "family": "dipole layers between amorphous silica and largely crystalline hafnia", "design": {"dopant": "Sn", "codopant": "Ag", "share": 25}, "added_cations_1e14_per_cm2": {"Ag": 1.81, "Sn": 5.44}, "method": "Learned potentials made this structure. NEP89 quenched the two films, and PET-MAD relaxed them, and then, with every mass set to 25 u, melted the middle of the stack at 5000 K, held it at 3200 K for 4.5 ps, cooled it to 1400 K in 9 ps and then to 100 K, and relaxed it. r²SCAN at 500 eV (PAW, Γ point, dipole correction) then relaxed it for up to 12 steps, towards 0.12 eV/Å. Atoms tagged 0 stayed where the potentials put them, and those tagged 2 moved as one body. The undoped stacks' and crystalline oxides' values were calculated beforehand in the DFT code, with the same PAW files. A threshold shift is the vacuum step of a blank, which is the same stack with a layer of HfO₂, less this stack's.", "check_against_measurements": "This method missed its check: for six elements, differences between mean shifts were 0.32 V off, where 0.25 was allowed and predicting no change gives 0.44. That supports a large change's direction, and not its size. The other quantities are unchecked. No measured shift was compared for Ag. No measured shift was compared for Sn.", "limits": "There is no silicon channel, gate metal or fixed charge, and the layer was put at the interface by hand. The potentials have no explicit long-range electrostatics. PET-MAD's energies favour large dipoles more than r²SCAN's do, so it probably exaggerates differences between layers. The slab's free faces can set its gap. The melt's height is fixed by an assumed volume for each oxide, which the added thickness mostly repeats.", "note": "This is one small glass. Its step scatters from glass to glass by 0.6 to 1.2 V, depending on the layer, so only the mean of many is a prediction. A state's shares are as the DFT code divides it among the atoms, and another division would give other shares.", "zero_of_the_shifts": "The blank only adds HfO₂ to HfO₂, which should shift nothing, yet its vacuum step lies 0.26 ± 0.05 V from that of the stack with no layer, for an unknown cause. So the zero of these shifts is unsure by about that much, and those from the blank were mostly more negative than the measured ones. This layer's mean shift is negative from the blank and positive from the stack with no layer, so the calculation doesn't show which way it moves a threshold.", "threshold_shift_of_all_cells_V": {"mean": -0.268, "standard_error": 0.071, "cells": 116, "mean_from_the_stack_with_no_layer": 0.018}, "r2SCAN": {"vacuum_step_hafnia_less_silica_eV": 0.789, "slab_gap_eV": 1.669, "highest_filled_state_shares": {"O": 0.54, "Si": 0.0, "Hf": 0.02, "Sn": 0.01, "Ag": 0.43}, "lowest_empty_state_shares": {"O": 0.55, "Si": 0.43, "Hf": 0.0, "Sn": 0.01, "Ag": 0.01}, "threshold_shift_V": -2.159, "largest_force_left_eV_per_angstrom": 0.111, "dopants": {"Ag": {"effective_coordination_number": 3.22, "oxygen_bond_angstrom": 2.324, "share_of_its_oxygens_on_Si": 0.25, "share_of_its_oxygens_on_Hf": 0.75}, "Sn": {"effective_coordination_number": 5.1, "oxygen_bond_angstrom": 2.032, "share_of_its_oxygens_on_Si": 0.28, "share_of_its_oxygens_on_Hf": 0.76}}, "Si_O_Si_bridges": 42, "oxygens_on_one_Si": 11, "O_O_bonds": 0}, "structure_from_the_learned_potentials": {"cell_angstrom": [10.5, 10.5, 29.0], "elements": "O O Si O O O O Si Si O O Si O O O Si O O Si Si Si O O Si O O O Si O O Si Si O O O O O Si Si O O O Si Si O O Si O O Si O O O O O O O O O Si O Si Si O O O O Si Si O O Si Hf O O O Hf Hf O O O Hf O Hf O Hf Hf O O Hf Hf O O O O Hf O O O O Hf Hf O Hf Hf O O O O O O O O O Hf Hf Hf Hf O O O O O Hf O O Hf O O O O Hf O O O Hf Hf O O O Hf O O O O O Sn Sn O Sn O O O Ag Sn O Ag O O O O Sn O O Sn", "tags": "100010111010110001101101111100110011101101010001000101011110010100001000112212121111212222222122211212122112112211121222122111111112122211221221111111111111111111111", "positions_angstrom": [[9.251, 1.847, 11.121], [0.514, 7.755, 7.959], [7.578, 5.099, 5.997], [5.448, 2.96, 7.352], [8.268, 0.296, 13.168], [6.96, 9.418, 5.78], [4.416, 2.806, 14.504], [7.732, 2.51, 11.393], [2.625, 0.55, 9.416], [1.35, 4.02, 5.413], [3.153, 7.399, 14.459], [0.034, 3.964, 6.397], [1.228, 1.323, 9.803], [9.216, 3.664, 14.774], [3.249, 5.728, 5.643], [6.077, 6.374, 8.251], [7.47, 6.648, 5.424], [9.69, 5.971, 9.591], [10.157, 1.69, 9.786], [3.808, 7.034, 6.407], [5.028, 4.952, 10.649], [10.148, 3.317, 9.345], [5.039, 7.69, 5.578], [8.538, 5.11, 14.99], [7.826, 5.343, 16.422], [8.097, 9.962, 10.478], [0.798, 1.077, 13.928], [4.262, 9.232, 10.876], [6.71, 7.757, 7.684], [0.316, 5.029, 7.589], [6.818, 0.172, 9.75], [0.645, 10.078, 13.294], [4.504, 6.445, 7.781], [2.979, 3.756, 7.484], [7.354, 5.32, 13.869], [10.358, 9.906, 11.875], [7.997, 4.061, 10.719], [4.164, 3.02, 8.308], [9.233, 4.49, 9.87], [2.224, 9.661, 13.247], [4.05, 3.232, 5.16], [3.741, 5.711, 11.224], [5.555, 2.891, 5.745], [2.966, 8.214, 13.143], [9.461, 0.794, 8.591], [3.743, 1.508, 8.717], [9.966, 0.881, 7.062], [5.614, 9.715, 10.208], [0.534, 10.145, 6.749], [2.902, 4.169, 5.893], [2.411, 9.718, 8.489], [6.028, 5.988, 9.823], [6.595, 4.036, 5.233], [5.606, 4.191, 11.897], [0.008, 2.388, 6.785], [4.369, 8.68, 12.392], [6.746, 1.685, 10.404], [3.635, 8.012, 10.0], [1.792, 6.139, 9.593], [0.559, 6.25, 8.6], [9.084, 4.483, 5.832], [8.692, 9.761, 12.007], [1.488, 8.949, 7.403], [4.503, 3.845, 9.61], [8.576, 0.774, 6.252], [6.12, 1.372, 5.57], [6.996, 5.216, 7.533], [7.029, 0.372, 6.506], [2.76, 6.841, 10.696], [2.605, 8.134, 6.517], [6.599, 0.377, 8.131], [6.583, 7.89, 6.06], [9.415, 0.326, 19.634], [3.079, 8.924, 20.167], [6.594, 5.551, 23.831], [1.675, 0.303, 22.025], [4.53, 3.698, 19.718], [2.786, 9.05, 22.307], [1.877, 9.488, 16.45], [9.452, 3.801, 21.827], [7.873, 7.446, 18.316], [1.734, 2.107, 18.708], [7.933, 3.554, 18.349], [9.397, 3.588, 19.742], [4.152, 2.053, 23.796], [1.751, 9.12, 18.472], [0.2, 0.299, 23.413], [4.205, 0.303, 21.831], [9.4, 2.052, 23.787], [2.789, 2.052, 22.316], [8.036, 5.55, 22.304], [9.399, 5.555, 23.783], [6.595, 9.046, 23.832], [5.616, 1.999, 19.667], [1.343, 2.051, 23.84], [5.45, 0.297, 23.416], [4.202, 3.8, 21.832], [5.473, 0.389, 17.683], [3.074, 2.146, 20.261], [6.921, 3.798, 22.025], [4.435, 7.216, 19.615], [5.449, 7.297, 23.41], [8.564, 5.545, 20.002], [5.45, 3.798, 23.417], [8.038, 2.049, 22.309], [7.813, 8.885, 15.894], [2.96, 5.644, 20.074], [1.672, 3.8, 22.026], [5.395, 3.62, 17.611], [8.266, 9.136, 20.264], [9.45, 7.299, 21.82], [6.922, 0.299, 22.022], [9.482, 1.017, 15.99], [4.827, 5.187, 15.265], [3.787, 3.681, 16.318], [0.197, 3.8, 23.415], [8.437, 1.823, 14.609], [2.786, 5.552, 22.31], [1.342, 5.553, 23.834], [9.454, 0.304, 21.825], [5.641, 5.415, 19.873], [4.2, 7.298, 21.826], [6.595, 2.047, 23.836], [4.541, 0.205, 19.653], [8.265, 1.973, 20.275], [0.466, 0.496, 18.083], [6.662, 9.066, 17.489], [5.414, 6.644, 17.747], [5.097, 8.698, 16.205], [0.493, 7.061, 18.511], [0.519, 4.052, 18.569], [0.197, 7.3, 23.407], [5.544, 8.921, 19.378], [1.669, 7.301, 22.015], [4.152, 9.048, 23.782], [8.036, 9.049, 22.302], [7.081, 5.523, 18.213], [7.938, 0.278, 18.183], [6.92, 7.3, 22.014], [1.344, 9.047, 23.832], [9.362, 7.531, 19.687], [9.401, 9.051, 23.777], [4.15, 5.553, 23.787], [6.895, 2.125, 15.753], [8.332, 8.273, 12.556], [2.923, 0.351, 18.538], [4.112, 6.973, 16.15], [5.845, 4.072, 13.851], [3.241, 0.016, 10.813], [8.821, 8.107, 14.474], [7.324, 2.683, 12.917], [2.039, 7.428, 12.011], [2.674, 5.422, 16.498], [3.974, 0.163, 15.938], [0.856, 0.621, 16.005], [9.581, 6.34, 14.756], [3.192, 1.345, 13.508], [0.22, 2.001, 20.015], [10.479, 9.172, 14.447], [2.179, 2.153, 16.499], [3.041, 3.734, 18.323], [6.774, 1.965, 17.788], [3.05, 7.461, 18.029], [0.187, 9.163, 19.764], [1.812, 5.589, 18.33]]}, "structure_after_r2SCAN": {"cell_angstrom": [10.5, 10.5, 29.0], "elements": "O O Si O O O O Si Si O O Si O O O Si O O Si Si Si O O Si O O O Si O O Si Si O O O O O Si Si O O O Si Si O O Si O O Si O O O O O O O O O Si O Si Si O O O O Si Si O O Si Hf O O O Hf Hf O O O Hf O Hf O Hf Hf O O Hf Hf O O O O Hf O O O O Hf Hf O Hf Hf O O O O O O O O O Hf Hf Hf Hf O O O O O Hf O O Hf O O O O Hf O O O Hf Hf O O O Hf O O O O O Sn Sn O Sn O O O Ag Sn O Ag O O O O Sn O O Sn", "tags": "100010111010110001101101111100110011101101010001000101011110010100001000112212121111212222222122211212122112112211121222122111111112122211221221111111111111111111111", "positions_angstrom": [[9.318, 1.759, 11.126], [0.514, 7.755, 7.959], [7.578, 5.099, 5.997], [5.448, 2.96, 7.352], [8.365, 0.062, 13.055], [6.96, 9.418, 5.78], [4.576, 2.563, 14.389], [7.797, 2.402, 11.371], [2.668, 0.52, 9.432], [1.35, 4.02, 5.413], [3.321, 7.176, 14.386], [0.034, 3.964, 6.397], [1.27, 1.276, 9.808], [9.436, 3.376, 14.556], [3.249, 5.728, 5.643], [6.077, 6.374, 8.251], [7.47, 6.648, 5.424], [9.718, 5.936, 9.606], [10.21, 1.655, 9.791], [3.808, 7.034, 6.407], [5.099, 4.915, 10.653], [10.235, 3.293, 9.391], [5.039, 7.69, 5.578], [8.778, 4.82, 14.836], [8.148, 5.036, 16.301], [8.16, 9.83, 10.384], [0.822, 0.862, 13.844], [4.307, 9.149, 10.85], [6.71, 7.757, 7.684], [0.316, 5.029, 7.589], [6.87, 0.082, 9.734], [0.731, 9.882, 13.185], [4.504, 6.445, 7.781], [2.979, 3.756, 7.484], [7.533, 5.075, 13.791], [10.468, 9.753, 11.737], [8.065, 3.965, 10.734], [4.164, 3.02, 8.308], [9.313, 4.452, 9.942], [2.335, 9.514, 13.203], [4.05, 3.232, 5.16], [3.787, 5.651, 11.188], [5.555, 2.891, 5.745], [3.068, 8.056, 13.128], [9.461, 0.794, 8.591], [3.743, 1.508, 8.717], [9.966, 0.881, 7.062], [5.658, 9.626, 10.166], [0.534, 10.145, 6.749], [2.902, 4.169, 5.893], [2.411, 9.718, 8.489], [6.061, 5.984, 9.817], [6.595, 4.036, 5.233], [5.701, 4.135, 11.868], [0.008, 2.388, 6.785], [4.449, 8.542, 12.335], [6.816, 1.589, 10.377], [3.64, 7.961, 9.956], [1.816, 6.108, 9.554], [0.559, 6.25, 8.6], [9.084, 4.483, 5.832], [8.804, 9.554, 11.891], [1.488, 8.949, 7.403], [4.561, 3.834, 9.589], [8.576, 0.774, 6.252], [6.12, 1.372, 5.57], [6.996, 5.216, 7.533], [7.029, 0.372, 6.506], [2.797, 6.773, 10.669], [2.605, 8.134, 6.517], [6.599, 0.377, 8.131], [6.583, 7.89, 6.06], [9.647, -0.035, 19.519], [3.331, 8.575, 20.037], [6.869, 5.184, 23.71], [1.95, -0.064, 21.904], [4.788, 3.347, 19.609], [3.061, 8.683, 22.186], [2.02, 9.16, 16.316], [9.726, 3.434, 21.706], [8.132, 7.095, 18.196], [1.968, 1.756, 18.62], [8.167, 3.212, 18.223], [9.638, 3.235, 19.629], [4.426, 1.686, 23.674], [1.986, 8.763, 18.355], [0.474, -0.067, 23.291], [4.48, -0.063, 21.71], [9.675, 1.686, 23.666], [3.064, 1.686, 22.195], [8.311, 5.183, 22.182], [9.674, 5.189, 23.662], [6.87, 8.679, 23.711], [5.867, 1.655, 19.542], [1.618, 1.684, 23.718], [5.725, -0.07, 23.295], [4.477, 3.433, 21.711], [5.707, 0.04, 17.574], [3.348, 1.768, 20.129], [7.196, 3.432, 21.903], [4.702, 6.872, 19.512], [5.724, 6.931, 23.288], [8.822, 5.187, 19.873], [5.724, 3.432, 23.296], [8.312, 1.683, 22.188], [7.995, 8.504, 15.735], [3.215, 5.296, 19.953], [1.947, 3.434, 21.905], [5.616, 3.294, 17.488], [8.528, 8.775, 20.135], [9.724, 6.933, 21.699], [7.197, -0.068, 21.901], [9.64, 0.722, 15.916], [5.009, 4.919, 15.186], [3.981, 3.357, 16.232], [0.472, 3.434, 23.294], [8.646, 1.543, 14.514], [3.061, 5.186, 22.188], [1.616, 5.186, 23.712], [9.728, -0.062, 21.703], [5.893, 5.067, 19.743], [4.475, 6.931, 21.704], [6.869, 1.68, 23.714], [4.766, -0.142, 19.533], [8.515, 1.611, 20.134], [0.68, 0.174, 17.975], [6.894, 8.704, 17.382], [5.677, 6.327, 17.62], [5.31, 8.372, 16.099], [0.751, 6.701, 18.407], [0.761, 3.705, 18.471], [0.472, 6.933, 23.286], [5.789, 8.572, 19.263], [1.943, 6.934, 21.894], [4.427, 8.682, 23.661], [8.311, 8.683, 22.18], [7.338, 5.182, 18.086], [8.163, -0.097, 18.057], [7.195, 6.933, 21.893], [1.618, 8.681, 23.711], [9.616, 7.171, 19.577], [9.676, 8.684, 23.656], [4.425, 5.186, 23.666], [7.118, 1.847, 15.659], [8.484, 8.036, 12.37], [3.155, -0.006, 18.399], [4.306, 6.671, 16.066], [6.019, 3.843, 13.801], [3.313, -0.044, 10.797], [8.974, 7.767, 14.286], [7.362, 2.461, 12.888], [2.084, 7.323, 11.996], [2.879, 5.089, 16.404], [4.169, -0.185, 15.844], [1.017, 0.319, 15.93], [9.816, 6.03, 14.482], [3.347, 1.069, 13.524], [0.474, 1.653, 19.921], [10.596, 8.876, 14.258], [2.376, 1.831, 16.384], [3.267, 3.391, 18.228], [7.011, 1.613, 17.692], [3.295, 7.125, 17.915], [0.441, 8.812, 19.632], [2.054, 5.229, 18.248]]}, "run_times": ["melt and quench of 2 cells with the learned potential PET-MAD, 64 runs (165 atoms): 2,189 to 5,012 s each on 4 vCPUs (AMD EPYC, Intel Xeon).", "r²SCAN relaxation, 127 runs (165 atoms): 136 to 1,533 s each on 16 vCPUs (AMD EPYC, Intel Xeon).", "HSE06 single point, 4 runs (165 atoms): 758 to 1,166 s each on 16 vCPUs (Intel Xeon)."]}